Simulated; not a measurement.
{"film": "amorphous In–Ga–Zn oxide (In:Ga:Zn = 2:1:1)", "defect": "one added H", "method": "Plane-wave PAW DFT in VASP 6.6.1, with the potentials In_d, Ga_d_GW, Zn, O and H, at 450 eV, in a periodic amorphous cell of about 72 metal atoms, made self-consistent at the one k-point (¼, ¼, ¼). Each run begins with a rough one in PBEsol, which in a charged cell gives a BRMIX warning, as it starts from neutral atoms. Every run is a single point at a structure that r²SCAN relaxed in our DFT code, in a cell that a learned potential had quenched. A defect's structure is a minimum from a search about one site. It needn't be the lowest there, nor its charge the stable one. The cell has one defect for about 100 O, and a uniform background cancels any charge. Its O are matched to the perfect film's by the least movement, which also names any vacant site, and a distance from the defect is from the nearest of that site and its H. r²SCAN and LAK are meta-GGAs, and HSE06 is a screened hybrid. A shift is a core electron's binding energy, as XPS sees it, less its element's mean in the perfect cell. An initial-state shift has no hole, and is that of the depth of r²SCAN's 1s level, for the metals too. A shift with the hole comes from the cost in total energy of taking an electron from one atom's O 1s, In 3d, Ga 2p or Zn 2p shell and out of the cell, while the valence electrons relax, without spin, and the atoms and the other core electrons are held. That cost less the 1s level's depth is set against its mean over eight O, or two atoms of that metal, drawn at random from the perfect cell, and the difference is added to the initial-state shift. A defect's cell is aligned with the perfect one on the levels of the half of the atoms that lie furthest from the defect. The atoms described are any hydroxyl's O, the nearest metal to any H on metal and, where electrons are trapped, the nearby metal or pair of metals whose spheres gain most s electrons in r²SCAN. Beside an H, those must also match the metals that hold the electrons in our DFT code. If that leaves no O or no metal, the most changed one is added, which is that within 4 Å whose 1s level the defect moves most, up or down. In, Ga and Zn count as bonded to O within 2.65, 2.35 and 2.5 Å, and to H within 2.45, 2.2 and 2.25, and H to O within 1.3.", "film's_making": "The film is modelled by 8 cubic, periodic and stoichiometric cells of 171 atoms, with no surface and no hydrogen of their own. A learned potential cooled each from a melt, at 10 K/ps from 1,900 to 700 K, at no pressure. r²SCAN relaxed the cells to zero pressure, though a cube keeps a shear stress of about 1 GPa, and aged them: it put a vacancy (neutral, and +2) or a proton at each O, or a hydride beside each metal atom, relaxed, undid that and relaxed again, and kept any form that was over 0.04 eV lower with no O–O or metal–metal bond. A wider search can still find lower ones. A sputtered or ALD film isn't made so, and its structure may differ.", "known_errors": "An initial-state shift can have the wrong sign beside a defect: in our first 450 or so defects, r²SCAN's hole added 0.4 to 1.0 eV at a hydroxyl, and took 0.3 to 1.0 eV from a metal with trapped electrons, 0.2 ± 0.1 from a hydride's metal and 0.1 ± 0.2 from an O beside a vacancy. Beside a charged defect that was alone, with no free carriers, the shifts would be roughly 0.2 eV higher for each positive charge and lower for each negative one, which can be 100% of them, and that isn't added. The few drawn atoms leave the zero of the shifts with a hole unsure by about 0.04 eV, or 8% of a shift of 0.5 eV. In five defects' cells, a cutoff of 600 eV or four k-points moved r²SCAN's shifts by at most 0.01 eV, or 2% of their mean size. Between gases, such shifts were within about 5% of those of PySCF with all electrons, though each metal had only two or three gases. No larger cell was tried, and no second code has repeated a film.", "lab_check": "Against hydroxyls' measured O 1s shifts in eight crystalline hydroxides and oxyhydroxides, r²SCAN's were 14% (0.16 eV) off on average, mostly too small, which passes our bar of 25%. LAK's and HSE06's were 12% off. In amorphous InGaZnO₄, ZnGa₂O₄ and ZnAl₂O₄, seven separations of O 1s from a metal's line, less the same in that metal's own oxide, were 92% (0.23 eV) off in r²SCAN, which misses that bar, though the sources themselves scatter by 0.1 to 0.3 eV. The shifts of metal–metal bonds in GaSe and InSe had the right sign and were 33% too small, but are too few for a test. No shift at a vacancy or a hydride was checked.", "series": "XPS shifts: added H atoms in amorphous In–Ga–Zn oxide (In:Ga:Zn = 2:1:1)", "cell": {"name": "cell 1, site 85", "atoms_with_no_defect": "In36 Ga18 Zn18 O99", "side_Å": 13.07, "film's_density_g/cm³": 6.1}, "charge": "−1", "hydrogen_is": "a hydroxyl", "atoms_within_4_Å_of_the_defect_or_described_below,_by_their_numbers_in_this_cell,_xyz_in_Å": "H 171: 0.00 0.00 0.00; O 86: 0.59 -0.07 -0.76; O 114: -1.90 -0.33 0.86; Zn 54: 0.89 -1.99 -1.06; O 80: 0.11 -2.58 0.65; O 162: -1.90 0.16 -2.17; Ga 45: -1.61 -2.17 1.03; In 23: -1.48 2.10 -1.34; In 1: 2.77 0.37 -0.77; O 85: 2.29 1.57 0.84; In 24: -1.57 1.13 2.34; O 72: -0.07 -0.11 3.23; In 19: 0.72 3.20 0.23; O 147: 0.12 2.53 2.20; O 170: 2.45 -1.29 -2.01; In 26: -3.35 -0.45 -0.76; In 27: 1.59 1.29 2.97; O 116: -2.27 2.85 1.22; In 13: -0.78 -0.11 -3.86; O 160: -3.02 -2.54 -0.12; O 93: -0.37 2.04 -3.41", "about_this_form": ["A wider search in r²SCAN has since found a lower form at this site and charge.", "In r²SCAN this form's highest filled level lies over the conduction edge or within 0.3 eV of it, so in a larger cell the band may take its electrons.", "Its H is bonded as at charge +1, and metals nearby trap the two further electrons. Except in Ga-rich films with no In, such forms nearly always lie over their site's form at +1 in HSE06, even with the Fermi level at the conduction edge."], "atoms": [{"line": "O 1s of atom 86", "is": "a hydroxyl's O", "neighbours_(and_how_many_O_each_metal_has)": "Zn at 1.96 Å (4 O), In at 2.22 Å (6 O); H at 0.968 Å", "from_the_defect_Å": 0.97, "in_the_perfect_film": "Ga at 1.97 Å (5 O), In at 2.03 Å (5 O), In at 2.07 Å (6 O)", "moved_from_there_Å": 2.28, "initial-state_shift_in_r²SCAN_eV": -0.38, "of_which_the_change_from_the_perfect_film_eV": -0.07, "shift_with_the_hole_eV": {"r²SCAN": 0.28, "LAK": 0.39, "HSE06": 0.21}}, {"line": "In 3d of atom 23", "is": "a metal with a share of the trapped electrons", "neighbours": "O at 2.16, 2.27, 2.35 and 2.45 Å; nearest metal In at 2.91 Å", "from_the_defect_Å": 2.9, "in_the_perfect_film": "O at 2.07, 2.15, 2.19, 2.23, 2.35 and 2.51 Å; nearest metal In at 3.12 Å", "moved_from_there_Å": 0.26, "s_electrons_gained_in_r²SCAN": 0.16, "initial-state_shift_in_r²SCAN_eV": 0.35, "of_which_the_change_from_the_perfect_film_eV": 0.08, "shift_with_the_hole_eV": {"r²SCAN": -0.31, "LAK": -0.28, "HSE06": -0.36}}, {"line": "In 3d of atom 19", "is": "a metal with a share of the trapped electrons", "neighbours": "O at 2.10, 2.17, 2.24 and 2.35 Å; nearest metal In at 2.91 Å", "from_the_defect_Å": 3.29, "in_the_perfect_film": "O at 2.03, 2.07, 2.10, 2.12 and 2.31 Å; nearest metal Ga at 3.04 Å", "moved_from_there_Å": 0.35, "s_electrons_gained_in_r²SCAN": 0.08, "initial-state_shift_in_r²SCAN_eV": -0.01, "of_which_the_change_from_the_perfect_film_eV": 0.42, "shift_with_the_hole_eV": {"r²SCAN": -0.6, "LAK": -0.64, "HSE06": -0.66}}], "other_atoms_within_4_Å": {"columns": "the atom (and its neighbours), its distance from the defect in Å, its initial-state shift in r²SCAN, and the change in that from the perfect film, in eV", "rows": ["O 114 (In2Ga) 2.11 -0.26 0.03", "Zn 54 (4 O, was 3 O) 2.42 -0.33 -0.76", "O 80 (InGaZn) 2.66 -0.46 -0.51", "O 162 (In3) 2.89 -0.53 -0.18", "Ga 45 (4 O) 2.90 -0.20 -0.06", "In 1 (6 O, was 5 O) 2.90 -0.02 -0.16", "O 85 (In3Ga) 2.91 -0.22 -0.18", "In 24 (6 O) 3.03 -0.50 -0.24", "O 72 (In3) 3.23 -0.53 -0.17", "O 147 (In4) 3.36 -0.89 -0.28", "O 170 (In2Zn) 3.42 -0.86 -0.68", "In 26 (6 O) 3.46 -0.28 -0.03", "In 27 (6 O) 3.60 -0.37 -0.11", "O 116 (In2Zn, was In3Zn) 3.84 -0.70 -0.53", "In 13 (5 O) 3.94 0.32 0.06", "O 160 (In2GaZn) 3.95 -0.11 -0.07", "O 93 (In3Ga) 3.99 0.39 0.30"]}, "initial-state_shifts_in_r²SCAN_of_the_cell's_98_O_other_than_a_hydroxyl's": {"mean_change_from_the_perfect_film_of_the_10_within_4_Å_eV": -0.23, "greatest_eV": {"here": 1.05, "at_the_same_sites_in_the_perfect_film": 1.03}, "number_over_+0.8_eV": {"here": 1, "at_the_same_sites_in_the_perfect_film": 1}}, "rough_addition_to_the_shifts_beside_the_defect_if_it_were_alone,_with_no_background_or_free_carriers,_as_a_point_charge_in_the_film's_calculated_static_permittivity_eV": -0.19, "mean_seconds_for_one_hole_on_16_vCPUs,_with_the_last_two_starting_from_r²SCAN's_orbitals": {"the start in PBEsol": 229, "r²SCAN": 411, "LAK": 569, "HSE06": 2605}, "run_times": ["r²SCAN ground state, with core levels and field gradients, in VASP, 2 runs (171 to 172 atoms): 571 to 657 s each on 16 vCPUs (AMD EPYC, Intel Xeon).", "single points with a core hole in r²SCAN, then LAK, then HSE06, in VASP, 3 runs (172 atoms): 2,349 to 4,857 s each on 16 vCPUs (AMD EPYC, Intel Xeon).", "LAK ground state, with core levels and field gradients, in VASP (172 atoms): 729 s on 16 vCPUs (AMD EPYC).", "HSE06 ground state, with core levels and field gradients, in VASP (172 atoms): 3,295 s on 16 vCPUs (AMD EPYC)."]}